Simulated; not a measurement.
{"formula": "ZnSb", "space_group": "P-1", "property": "relaxed structure and formation energy", "method": {"name": "r²SCAN+rVV10", "program": "dft"}, "notes": ["The values with spin–orbit coupling rest on a further run, with no atom moved. All the others leave it out.", "The hull is built from a list of measured and predicted phases of these elements, in the same method. Most of those were relaxed by a learned potential and then loosely by DFT, which in a few left the potential's cell as it was.", "The states at the Fermi level are averaged over about 0.1 eV.", "The formation energy is relative to hcp Zn and rhombohedral Sb."], "structure": {"cell": {"a": 4.459, "b": 4.479, "c": 6.318, "alpha": 107.92, "beta": 91.11, "gamma": 119.16}, "sites": [["Zn", "2i", 0.2132, 0.0679, 0.1856], ["Sb", "2i", 0.1009, 0.5434, 0.7299]], "relaxed_in": "r²SCAN+rVV10", "before_relaxation": {"source": "a calculated one from the Alexandria database", "space_group": "P-1", "cell": {"a": 4.539, "b": 4.583, "c": 6.367, "alpha": 107.09, "beta": 90.63, "gamma": 119.48}, "sites": [["Zn", "2i", 0.221, 0.0705, 0.1868], ["Sb", "2i", 0.0939, 0.5474, 0.7339]]}}, "values": {"formation_energy_eV_per_atom": -0.028, "energy_above_hull_meV_per_atom": 27, "cohesive_energy_eV_per_atom": 2.27, "band_gap_eV": 0.0, "states_at_fermi_level_per_eV_per_atom": 0.07, "unenhanced_sommerfeld_coefficient_mJ_per_K2_per_mol_of_atoms": 0.17, "density_g_per_cm3": 6.05, "volume_Å3_per_atom": 25.66, "magnetic_order": "none", "formation_energy_with_spin_orbit_eV_per_atom": -0.028, "band_gap_with_spin_orbit_eV": 0.0, "states_at_fermi_level_with_spin_orbit_per_eV_per_atom": 0.07, "dimensions_of_bonding": 3, "is_polar": false, "nearest_neighbours_Å": {"Zn–Sb": 2.62}, "neighbours": {"Zn": "4 Sb at 2.62 to 2.95 Å and 1 Zn at 2.70 Å", "Sb": "4 Zn at 2.62 to 2.95 Å and 1 Sb at 2.87 Å"}, "lowest_mixture_of_other_formulas": [{"formula": "ZnSb2", "space_group": "P2_1/c", "share_of_atoms": 0.75, "formation_energy_eV_per_atom": -0.056, "structure_is_by_analogy": true}, {"formula": "Zn", "share_of_atoms": 0.25}], "energy_above_that_mixture_meV_per_atom": 14}, "measured": ["Measured on ZnSb (orthorhombic, Pbca): band gap 0.5 eV (indirect).", "Measured on ZnSb (orthorhombic, Pbca): band gap 0.56 eV (0 K).", "Measured on ZnSb (Pbca): band gap 0.5 eV (298 K).", "Measured on ZnSb (Pbca): density 6.38 g/cm³.", "Measured on ZnSb (Pbca): density 6.383 g/cm³.", "Measured on ZnSb (orthorhombic, Pbca): density 6.33 g/cm³ (298 K).", "Measured on ZnSb (Pbca): formation enthalpy -4.552 kcal/mol (298 K).", "Measured on ZnSb (Pbca): formation enthalpy -3.6 kcal/mol, or -0.0781 eV/atom (298 K).", "Measured on ZnSb (Pbca): volume 24.41 Å³/atom (diffraction)."], "notes_on_the_results": {"notes": ["DFT reaches this structure both by itself and after a learned potential has taken the relaxation's first steps. No distortion of lower symmetry was looked for, except any that an order of spins or orbitals brings, so the crystal may be unstable against one.", "The crystal lies 27 meV per atom above another structure of this formula, a measured one (COD 9008882) in space group Pbca. That structure has a formation energy of −0.055 eV per atom and 24.1 Å³ per atom, and is listed with 16 atoms in its primitive cell. On its own mesh of k-points, that structure's gap is 0.6 eV in r²SCAN+rVV10 (a full calculation, which looks between those k-points, may find it up to 1 eV narrower, or closed).", "No lower state came from starting with parallel spins.", "It has no gap, as the valence and conduction bands overlap, by at least 0.42 eV.", "With spin–orbit coupling it has no gap, as the valence and conduction bands overlap by at least 0.38 eV. Without it there is none, as they overlap by at least 0.42 eV. The two overlaps come from different k-points, so a change in them needn't all be the coupling's."], "on_the_method": {"known_error": "On compounds with a large volume per atom in our tests, it missed measured formation enthalpies by 0.06 eV per atom and volumes by 1.7% on average. Its competing phases and elements may have used any of our builds. Put on one zero, their energies agreed within 0.13 meV per atom in nine of ten, but about one magnetic run in fifty ended in another state."}}, "run_times": {"relaxation_and_ground_state": ["The learned potential PET-MAD, first guess at the structure, which DFT may not use (4 atoms): 10 s on 4 vCPUs (Intel Xeon).", "r²SCAN+rVV10 single point, 3 runs (4 atoms): from 13 s (90 k-points, spin-polarised) to 20 s (320 k-points, light settings) on 4 vCPUs (Intel Xeon), summing to 47 s.", "r²SCAN+rVV10 single point, 2 runs (4 atoms, 320 k-points, spin-polarised, light settings): 7 to 12 s each on 16 vCPUs (Intel Xeon).", "r²SCAN+rVV10 relaxation, 3 runs (4 atoms): from 4 s (144 k-points, 6 steps) to 42 s (2,160 k-points, 7 steps) on 16 vCPUs, summing to 62 s.", "r²SCAN+rVV10 single point with band energies, 3 runs (4 atoms, 486 k-points): from 5 s (bands at 45 k-points) to 14 s (bands at 81 k-points) on 16 vCPUs, summing to 25 s.", "r²SCAN+rVV10 single point with density of states (4 atoms, 1,521 k-points): 27 s on 16 vCPUs (Intel Xeon).", "r²SCAN+rVV10+SOC single point with density of states (4 atoms, 1,521 k-points): 1.8 min on 16 vCPUs (Intel Xeon).", "r²SCAN+rVV10+SOC single point with band energies (4 atoms, 1,521 k-points, bands at 15 k-points): 95 s on 16 vCPUs (Intel Xeon).", "Together these used 93 vCPU-minutes."]}}